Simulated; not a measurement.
{"material": "NiZn on GaN(0001)", "family": "contacts to nitride semiconductors", "design": {"semiconductor": "GaN", "face": "(0001)", "contact": "NiZn"}, "name": "NiZn on GaN(0001)", "semiconductor": "GaN", "semiconductor_face": "(0001)", "contact": "NiZn", "contact_structure": "relaxed from COD 1538139", "contact_space_group": "P4/mmm", "spin": "none, so any magnetic order is left out", "terminating_element": null, "segregated_element": null, "method": "Periodic cells of alternating semiconductor and contact, each with two interfaces and its own orientation of the contact, which takes the strain. The learned potential PET-MAD chose each cell's endings and arrangement. Our DFT code then relaxed all but the semiconductor's middle in r²SCAN (PAW, 480 eV). A barrier joins r²SCAN's Fermi level to the bulk's HSE06 band edges through the electrostatic potential in that middle, with spin–orbit coupling in the valence edge. It is the named face's, and the interface energy is the mean of that face's and the opposite one's. The interface energy is against the bulk semiconductor and the strained contact, whose strain energy is the learned potential's, at the chemical potentials given, which are in the middle of any range that is left free, and against the pure element for any added atoms. That with no reservoir has each cell at the potentials that favour it least, of those that the two crystals allow. A relaxation has settled once its forces are under 0.12 eV/Å and the next step promises under 0.03 eV, or once they are under 0.35 eV/Å and two steps have gained under 0.03 eV.", "check_against_measurements": {"summary": "This method failed its comparison with measurements on such contacts. Against published electron barriers of 13 contacts on GaN and AlN, it was 1.16 eV off (root mean square), though studies of n-type and p-type layers differ by more than that among themselves. Within one study, the difference between two contacts was 1.00 eV off, which is worse than the 0.42 eV of predicting none. AlGaN₂, BN, most compounds and interface energies are unchecked. That comparison came before the search was made to favour stoichiometric faces, and a rerun of most of its cases was still worse than predicting none. The calculated gaps of GaN and AlN are 3.15 and 5.61 eV, against a measured 3.43 (Liu et al., MRS Proceedings) and 6.02 (Physical Review B 82, 075208, 2010). So these values are this method's, and aren't known to be a real contact's.", "properties": {}}, "notes": ["on this polar face the barrier is rough, as the potential's slope in the semiconductor's middle is followed in a straight line to the face", "every interface is clean and at 0 K; the search lets the outer 3 to 4 Å of each crystal mix, which for a reactive metal can take up most or all of the contact, as that may be only 11 Å thick", "the search is short and can miss the lowest arrangement, and the barriers have no image lowering or band bending", "the k-mesh is shifted to leave out the zone's centre, so states at a band's very edge aren't sampled; a negative barrier means that the Fermi level lies in the band, and its size is rough", "VASP supplied the band edges' small steps from the k-mesh to the true extrema, and the spin–orbit shift", "in choosing the cells, any more or less N than a stoichiometric face has was priced at whichever end of the semiconductor's range of chemical potentials favours it least", "the search could add or remove outer atoms, so the element that meets the contact needn't be the one that usually ends this face"], "electron_barrier_eV": 0.93, "hole_barrier_eV": 2.22, "hse06_band_gap_eV": 3.15, "interface_energy_J_per_m2": 1.42, "interface_energy_with_no_reservoir_J_per_m2": 1.6, "values_are": "means over the cells", "cells_without_a_result": 0, "barrier_standard_error_eV": 0.19, "barrier_standard_error_is": "from these cells' scatter", "chemical_potentials_against_the_elements_eV": {"Ga": -0.65, "N": -0.65, "Ni": -0.25, "Zn": -0.25}, "cells": [{"contact_face": "(001)", "contact_strains_percent": [2.7, -1.2], "area_angstrom2": 44.0, "formula": "Ga45N45Ni20Zn24", "electron_barrier_eV": 0.55, "hole_barrier_eV": 2.61, "interface_energy_J_per_m2": 1.47, "rough_electron_barrier_at_the_opposite_face_eV": 1.46, "k_mesh": [6, 4, 1], "largest_force_eV_per_angstrom": 0.113, "relaxation_settled": true, "thickest_mixed_layer_angstrom": 0.0, "contact_atoms": 44, "contact_atoms_over_3.6_angstrom_from_the_semiconductors": 30, "structure_from_the_learned_potential": {"lattice_angstrom": [[-4.783, -2.761, 0.0], [1.594, -8.284, 0.0], [-0.151, -2.505, 35.533]], "species": ["Zn", "Zn", "Zn", "Zn", "Zn", "Zn", "Ni", "Ni", "Ni", "Ni", "Ni", "Ni", "Zn", "Zn", "Zn", "Zn", "Zn", "Zn", "N", "N", "N", "N", "N", "Ga", "Ga", "Ga", "Ga", "Ga", "N", "N", "N", "N", "N", "Ga", "Ga", "Ga", "Ga", "Ga", "N", "N", "N", "N", "N", "Ga", "Ga", "Ga", "Ga", "Ga", "N", "N", "N", "N", "N", "Ga", "Ga", "Ga", "Ga", "Ga", "N", "N", "N", "N", "N", "Ga", "Ga", "Ga", "Ga", "Ga", "N", "N", "N", "N", "N", "Ga", "Ga", "Ga", "Ga", "Ga", "N", "N", "N", "N", "N", "Ga", "Ga", "Ga", "Ga", "Ga", "N", "N", "N", "N", "N", "Ga", "Ga", "Ga", "Ga", "Ga", "N", "N", "N", "N", "N", "Ga", "Ga", "Ga", "Ga", "Ga", "Ni", "Ni", "Zn", "Zn", "Zn", "Zn", "Zn", "Zn", "Ni", "Ni", "Ni", "Ni", "Ni", "Ni", "Zn", "Zn", "Zn", "Zn", "Zn", "Zn", "Ni", "Ni", "Ni", "Ni", "Ni", "Ni"], "cartesian_positions_angstrom": [[-1.634, -8.343, -15.861], [-1.893, -2.374, -15.836], [-2.966, -6.022, -15.84], [-0.567, -4.663, -15.804], [-4.286, -3.731, -15.793], [0.765, -6.96, -15.787], [0.17, -8.846, -14.242], [-1.161, -6.528, -14.245], [-2.095, -10.15, -14.236], [-3.434, -7.842, -14.24], [-2.423, -4.196, -14.223], [-0.038, -2.823, -14.224], [0.754, -6.974, -12.737], [-4.361, -3.637, -12.658], [-0.509, -4.781, -12.651], [-3.018, -5.936, -12.614], [-1.628, -8.327, -12.61], [-1.839, -2.456, -12.61], [-4.782, -2.772, -10.768], [-0.007, -5.517, -10.754], [-3.174, -5.53, -10.666], [-1.59, -2.749, -10.659], [-1.578, -8.277, -10.642], [-3.174, -9.198, -10.071], [-3.171, -3.679, -10.046], [0.019, -9.192, -10.04], [-1.573, -6.436, -10.038], [0.014, -3.671, -10.043], [-3.193, -9.208, -8.116], [-3.191, -3.68, -8.096], [0.002, -3.686, -8.093], [-1.587, -6.439, -8.087], [0.008, -9.2, -8.089], [-1.594, -8.284, -7.468], [-1.592, -2.759, -7.461], [-3.186, -5.522, -7.46], [0.004, -5.523, -7.456], [1.596, -8.281, -7.456], [-1.595, -8.286, -5.513], [-3.187, -5.521, -5.508], [0.003, -5.523, -5.506], [-1.593, -2.762, -5.509], [0.002, 0.002, -5.506], [-3.186, -9.203, -4.867], [0.002, -3.681, -4.869], [-1.593, -6.444, -4.871], [-3.186, -3.681, -4.869], [0.001, -9.204, -4.871], [-3.188, -9.204, -2.917], [0.0, -3.682, -2.917], [-1.594, -6.443, -2.917], [-3.188, -3.682, -2.917], [0.0, -9.204, -2.917], [-1.594, -8.284, -2.277], [-3.188, -5.522, -2.277], [0.0, -5.522, -2.277], [-1.594, -2.761, -2.277], [0.0, 0.0, -2.277], [-1.594, -8.284, -0.32], [-3.188, -5.522, -0.32], [0.0, -5.522, -0.32], [-1.594, -2.761, -0.32], [0.0, 0.0, -0.32], [-3.188, -9.204, 0.32], [0.0, -3.682, 0.32], [-1.594, -6.443, 0.32], [-3.188, -3.682, 0.32], [0.0, -9.204, 0.32], [-3.188, -9.204, 2.277], [0.0, -3.682, 2.277], [-1.594, -6.443, 2.277], [-3.188, -3.682, 2.277], [0.0, -9.204, 2.277], [-1.594, -8.284, 2.917], [-3.188, -5.522, 2.917], [0.0, -5.522, 2.917], [-1.594, -2.761, 2.917], [0.0, 0.0, 2.917], [-1.596, -8.288, 4.878], [-3.188, -5.523, 4.882], [0.002, -5.526, 4.882], [-1.596, -2.758, 4.882], [-0.004, -0.0, 4.878], [-3.185, -9.208, 5.506], [-0.002, -3.683, 5.494], [-1.593, -6.45, 5.496], [-3.194, -3.677, 5.496], [-0.001, -9.199, 5.506], [-1.593, -6.459, 7.465], [-3.202, -3.673, 7.465], [-3.184, -9.211, 7.477], [-0.003, -9.197, 7.478], [-0.002, -3.682, 7.467], [-0.001, -5.534, 8.06], [-1.605, -2.755, 8.06], [-3.176, -5.514, 8.049], [-1.598, -8.293, 8.12], [1.584, -8.281, 8.12], [-3.161, -5.506, 10.007], [0.006, -5.536, 10.03], [-1.605, -2.747, 10.03], [-1.6, -8.3, 10.096], [1.577, -8.279, 10.097], [0.056, -3.647, 10.542], [-1.635, -6.469, 10.718], [-3.232, -3.703, 10.719], [-0.007, -9.184, 10.789], [-3.177, -9.216, 10.792], [-0.136, -5.372, 12.131], [-1.532, -2.95, 12.133], [-2.133, -4.91, 13.403], [-3.462, -2.547, 13.425], [-0.754, -7.239, 13.428], [-0.957, -1.088, 13.436], [-3.019, -8.56, 13.437], [0.424, -3.433, 13.442], [-1.529, -3.008, 14.922], [-0.183, -5.335, 14.924], [-3.91, -4.4, 15.025], [-1.257, -9.003, 15.034], [-2.582, -6.704, 15.028], [1.142, -7.627, 15.034], [-0.991, -1.198, 16.577], [-3.361, -2.565, 16.592], [-2.026, -4.844, 16.557], [-0.717, -7.144, 16.579], [0.317, -3.497, 16.552], [-3.127, -8.542, 16.585], [-1.5, -3.023, 18.158], [-3.914, -4.422, 18.134], [-2.586, -6.695, 18.129], [-1.24, -8.995, 18.145], [-0.192, -5.317, 18.152], [1.129, -7.634, 18.143]]}, "structure_relaxed_in_r2scan": {"lattice_angstrom": [[-4.783, -2.761, 0.0], [1.594, -8.284, 0.0], [-0.165, -2.516, 35.596]], "species": ["Zn", "Zn", "Zn", "Zn", "Zn", "Zn", "Ni", "Ni", "Ni", "Ni", "Ni", "Ni", "Zn", "Zn", "Zn", "Zn", "Zn", "Zn", "N", "N", "N", "N", "N", "Ga", "Ga", "Ga", "Ga", "Ga", "N", "N", "N", "N", "N", "Ga", "Ga", "Ga", "Ga", "Ga", "N", "N", "N", "N", "N", "Ga", "Ga", "Ga", "Ga", "Ga", "N", "N", "N", "N", "N", "Ga", "Ga", "Ga", "Ga", "Ga", "N", "N", "N", "N", "N", "Ga", "Ga", "Ga", "Ga", "Ga", "N", "N", "N", "N", "N", "Ga", "Ga", "Ga", "Ga", "Ga", "N", "N", "N", "N", "N", "Ga", "Ga", "Ga", "Ga", "Ga", "N", "N", "N", "N", "N", "Ga", "Ga", "Ga", "Ga", "Ga", "N", "N", "N", "N", "N", "Ga", "Ga", "Ga", "Ga", "Ga", "Ni", "Ni", "Zn", "Zn", "Zn", "Zn", "Zn", "Zn", "Ni", "Ni", "Ni", "Ni", "Ni", "Ni", "Zn", "Zn", "Zn", "Zn", "Zn", "Zn", "Ni", "Ni", "Ni", "Ni", "Ni", "Ni"], "cartesian_positions_angstrom": [[-1.64, -8.343, -15.859], [-1.897, -2.376, -15.829], [-2.974, -6.017, -15.842], [-0.573, -4.659, -15.795], [-4.288, -3.732, -15.791], [0.764, -6.96, -15.784], [0.171, -8.848, -14.241], [-1.17, -6.52, -14.249], [-2.096, -10.156, -14.229], [-3.44, -7.834, -14.24], [-2.432, -4.192, -14.207], [-0.04, -2.818, -14.209], [0.748, -6.968, -12.778], [-4.37, -3.621, -12.641], [-0.506, -4.787, -12.644], [-3.023, -5.931, -12.609], [-1.628, -8.325, -12.62], [-1.839, -2.457, -12.604], [-4.778, -2.784, -10.755], [-0.015, -5.51, -10.748], [-3.174, -5.537, -10.663], [-1.596, -2.747, -10.656], [-1.582, -8.28, -10.654], [-3.178, -9.201, -10.085], [-3.169, -3.685, -10.042], [0.012, -9.193, -10.041], [-1.576, -6.442, -10.04], [0.009, -3.667, -10.042], [-3.194, -9.21, -8.12], [-3.19, -3.683, -8.089], [0.0, -3.685, -8.088], [-1.588, -6.443, -8.084], [0.005, -9.202, -8.084], [-1.597, -8.287, -7.469], [-1.593, -2.761, -7.46], [-3.186, -5.525, -7.459], [0.004, -5.526, -7.459], [1.595, -8.282, -7.459], [-1.596, -8.286, -5.511], [-3.187, -5.523, -5.504], [0.003, -5.524, -5.505], [-1.593, -2.762, -5.505], [0.001, 0.002, -5.504], [-3.187, -9.204, -4.87], [0.001, -3.682, -4.872], [-1.593, -6.445, -4.874], [-3.188, -3.682, -4.872], [-0.0, -9.204, -4.874], [-3.188, -9.204, -2.917], [0.0, -3.682, -2.917], [-1.594, -6.443, -2.917], [-3.188, -3.682, -2.917], [0.0, -9.204, -2.917], [-1.594, -8.284, -2.277], [-3.188, -5.522, -2.277], [0.0, -5.522, -2.277], [-1.594, -2.761, -2.277], [0.0, 0.0, -2.277], [-1.594, -8.284, -0.32], [-3.188, -5.522, -0.32], [0.0, -5.522, -0.32], [-1.594, -2.761, -0.32], [0.0, 0.0, -0.32], [-3.188, -9.204, 0.32], [0.0, -3.682, 0.32], [-1.594, -6.443, 0.32], [-3.188, -3.682, 0.32], [0.0, -9.204, 0.32], [-3.188, -9.204, 2.277], [0.0, -3.682, 2.277], [-1.594, -6.443, 2.277], [-3.188, -3.682, 2.277], [0.0, -9.204, 2.277], [-1.594, -8.284, 2.917], [-3.188, -5.522, 2.917], [0.0, -5.522, 2.917], [-1.594, -2.761, 2.917], [0.0, 0.0, 2.917], [-1.591, -8.284, 4.873], [-3.184, -5.519, 4.877], [0.005, -5.523, 4.877], [-1.593, -2.756, 4.877], [0.001, 0.003, 4.873], [-3.181, -9.204, 5.506], [0.002, -3.68, 5.494], [-1.59, -6.447, 5.499], [-3.19, -3.674, 5.499], [0.003, -9.196, 5.506], [-1.584, -6.452, 7.459], [-3.193, -3.666, 7.46], [-3.176, -9.203, 7.466], [0.007, -9.192, 7.466], [0.007, -3.676, 7.454], [0.01, -5.525, 8.064], [-1.593, -2.749, 8.063], [-3.169, -5.511, 8.058], [-1.587, -8.291, 8.123], [1.591, -8.272, 8.124], [-3.143, -5.498, 10.009], [0.032, -5.522, 10.012], [-1.578, -2.733, 10.012], [-1.579, -8.296, 10.087], [1.592, -8.264, 10.089], [0.072, -3.64, 10.575], [-1.6, -6.465, 10.713], [-3.207, -3.68, 10.708], [0.017, -9.185, 10.809], [-3.163, -9.198, 10.808], [-0.144, -5.372, 12.146], [-1.543, -2.954, 12.146], [-2.136, -4.906, 13.427], [-3.462, -2.589, 13.462], [-0.794, -7.219, 13.449], [-1.018, -1.09, 13.46], [-3.048, -8.614, 13.463], [0.408, -3.445, 13.459], [-1.533, -3.019, 14.979], [-0.2, -5.338, 14.977], [-3.939, -4.417, 15.055], [-1.278, -8.999, 15.081], [-2.606, -6.714, 15.054], [1.122, -7.65, 15.08], [-1.006, -1.216, 16.64], [-3.379, -2.578, 16.645], [-2.054, -4.856, 16.608], [-0.738, -7.149, 16.632], [0.307, -3.508, 16.617], [-3.149, -8.549, 16.643], [-1.518, -3.039, 18.235], [-3.93, -4.426, 18.207], [-2.597, -6.706, 18.199], [-1.254, -9.008, 18.212], [-0.218, -5.325, 18.226], [1.103, -7.635, 18.21]]}}, {"contact_face": "(001)", "contact_strains_percent": [3.7, 2.7], "area_angstrom2": 61.6, "formula": "Ga63N63Ni34Zn40", "electron_barrier_eV": 0.73, "hole_barrier_eV": 2.42, "interface_energy_J_per_m2": 1.46, "rough_electron_barrier_at_the_opposite_face_eV": 1.56, "k_mesh": [6, 2, 1], "largest_force_eV_per_angstrom": 0.105, "relaxation_settled": true, "thickest_mixed_layer_angstrom": 0.0, "contact_atoms": 74, "contact_atoms_over_3.6_angstrom_from_the_semiconductors": 56, "structure_from_the_learned_potential": {"lattice_angstrom": [[0.0, 5.523, 0.0], [-11.159, -2.761, 0.0], [-3.986, 1.401, 38.078]], "species": ["Zn", "Zn", "Zn", "Zn", "Zn", "Zn", "Zn", "Zn", "Ni", "Ni", "Ni", "Ni", "Ni", "Ni", "Ni", "Ni", "Zn", "Zn", "Zn", "Zn", "Zn", "Zn", "Zn", "Zn", "N", "N", "N", "N", "N", "N", "N", "Ga", "Ga", "Ga", "Ga", "Ga", "Ga", "Ga", "N", "N", "N", "N", "N", "N", "N", "Ga", "Ga", "Ga", "Ga", "Ga", "Ga", "Ga", "N", "N", "N", "N", "N", "N", "N", "Ga", "Ga", "Ga", "Ga", "Ga", "Ga", "Ga", "N", "N", "N", "N", "N", "N", "N", "Ga", "Ga", "Ga", "Ga", "Ga", "Ga", "Ga", "N", "N", "N", "N", "N", "N", "N", "Ga", "Ga", "Ga", "Ga", "Ga", "Ga", "Ga", "N", "N", "N", "N", "N", "N", "N", "Ga", "Ga", "Ga", "Ga", "Ga", "Ga", "Ga", "N", "N", "N", "N", "N", "N", "N", "Ga", "Ga", "Ga", "Ga", "Ga", "Ga", "Ga", "N", "N", "N", "N", "N", "N", "N", "Ga", "Ga", "Ga", "Ga", "Ga", "Ga", "Ga", "N", "N", "N", "N", "N", "N", "N", "Ga", "Ga", "Ga", "Ga", "Ga", "Ga", "Ga", "Ni", "Ni", "Zn", "Zn", "Zn", "Zn", "Zn", "Zn", "Zn", "Zn", "Ni", "Ni", "Ni", "Ni", "Ni", "Ni", "Ni", "Ni", "Zn", "Zn", "Zn", "Zn", "Zn", "Zn", "Zn", "Zn", "Ni", "Ni", "Ni", "Ni", "Ni", "Ni", "Ni", "Ni", "Zn", "Zn", "Zn", "Zn", "Zn", "Zn", "Zn", "Zn", "Ni", "Ni", "Ni", "Ni", "Ni", "Ni", "Ni", "Ni"], "cartesian_positions_angstrom": [[-7.974, 2.826, -15.794], [-10.788, 2.826, -15.751], [-5.161, 2.826, -15.751], [-2.39, 2.824, -15.672], [-2.399, 0.064, -15.672], [-10.77, 0.063, -15.693], [-5.178, 0.063, -15.693], [-7.974, 0.063, -15.713], [-9.37, 1.519, -14.235], [-6.577, 1.519, -14.235], [-9.368, -1.394, -14.232], [-6.58, -1.393, -14.231], [-0.981, 1.419, -14.181], [-0.985, 4.226, -14.183], [-3.807, 4.18, -14.182], [-3.803, 1.465, -14.182], [-7.974, 0.077, -12.752], [-10.583, 0.075, -12.657], [-5.363, 0.076, -12.657], [-7.973, 2.816, -12.628], [-2.583, 0.065, -12.609], [-2.2, 2.826, -12.607], [-10.864, 2.821, -12.607], [-5.081, 2.822, -12.606], [-9.576, 0.008, -10.775], [-6.357, 0.008, -10.773], [-1.615, 2.762, -10.678], [-3.159, 0.0, -10.677], [-7.967, 2.748, -10.658], [-11.141, 2.754, -10.649], [-4.793, 2.754, -10.65], [-7.966, -0.93, -10.085], [-9.555, 1.824, -10.051], [-6.378, 1.824, -10.051], [-0.011, 1.83, -10.053], [-4.763, -0.931, -10.053], [-1.575, 4.59, -10.032], [-3.199, 1.829, -10.032], [-7.968, -0.911, -8.127], [-4.781, -0.916, -8.1], [0.004, 1.846, -8.1], [-9.56, 1.835, -8.096], [-6.377, 1.836, -8.096], [-1.589, 4.602, -8.081], [-3.189, 1.84, -8.081], [-7.969, 2.765, -7.475], [-9.561, 0.001, -7.464], [-11.152, 2.762, -7.463], [-6.376, 0.001, -7.464], [-4.785, 2.762, -7.463], [-1.593, 2.761, -7.456], [-3.185, -0.0, -7.456], [-9.562, -0.001, -5.509], [-6.378, -0.001, -5.509], [-7.97, 2.764, -5.515], [-3.188, -0.002, -5.502], [-4.784, 2.762, -5.507], [0.003, 0.001, -5.507], [-1.592, 2.759, -5.502], [0.003, 1.841, -4.87], [-7.97, -0.921, -4.87], [-9.562, 1.842, -4.873], [-4.783, -0.92, -4.87], [-6.377, 1.842, -4.873], [-1.591, 4.602, -4.871], [-3.188, 1.841, -4.871], [0.0, 1.841, -2.917], [-7.971, -0.92, -2.917], [-9.565, 1.841, -2.917], [-4.783, -0.92, -2.917], [-6.377, 1.841, -2.917], [-1.594, 4.602, -2.917], [-3.188, 1.841, -2.917], [-9.565, 0.0, -2.277], [-6.377, 0.0, -2.277], [-7.971, 2.761, -2.277], [-3.188, 0.0, -2.277], [-4.783, 2.761, -2.277], [0.0, 0.0, -2.277], [-1.594, 2.761, -2.277], [-9.565, 0.0, -0.32], [-6.377, 0.0, -0.32], [-7.971, 2.761, -0.32], [-3.188, 0.0, -0.32], [-4.783, 2.761, -0.32], [0.0, 0.0, -0.32], [-1.594, 2.761, -0.32], [0.0, 1.841, 0.32], [-7.971, -0.92, 0.32], [-9.565, 1.841, 0.32], [-4.783, -0.92, 0.32], [-6.377, 1.841, 0.32], [-1.594, 4.602, 0.32], [-3.188, 1.841, 0.32], [0.0, 1.841, 2.277], [-7.971, -0.92, 2.277], [-9.565, 1.841, 2.277], [-4.783, -0.92, 2.277], [-6.377, 1.841, 2.277], [-1.594, 4.602, 2.277], [-3.188, 1.841, 2.277], [-9.565, 0.0, 2.917], [-6.377, 0.0, 2.917], [-7.971, 2.761, 2.917], [-3.188, 0.0, 2.917], [-4.783, 2.761, 2.917], [0.0, 0.0, 2.917], [-1.594, 2.761, 2.917], [-9.57, -0.001, 4.878], [-6.378, -0.002, 4.883], [-7.975, 2.76, 4.881], [-3.186, -0.0, 4.878], [-4.781, 2.76, 4.881], [-0.003, 0.0, 4.878], [-1.594, 2.761, 4.878], [-0.004, 1.839, 5.51], [-7.98, -0.919, 5.497], [-9.574, 1.839, 5.503], [-4.776, -0.919, 5.496], [-6.378, 1.842, 5.494], [-1.592, 4.6, 5.51], [-3.182, 1.839, 5.503], [-0.006, 1.838, 7.472], [-1.593, 4.599, 7.472], [-4.773, -0.918, 7.467], [-7.986, -0.918, 7.468], [-3.184, 1.838, 7.47], [-9.575, 1.838, 7.471], [-6.38, 1.841, 7.469], [-4.774, 2.762, 8.056], [-7.986, 2.762, 8.056], [-6.379, -0.013, 8.05], [-3.174, 0.002, 8.103], [-9.585, 0.002, 8.103], [-1.592, 2.764, 8.112], [-0.008, 0.003, 8.113], [-6.381, -0.03, 10.014], [-7.989, 2.753, 10.038], [-4.778, 2.753, 10.038], [-0.012, -0.004, 10.067], [-1.594, 2.756, 10.066], [-3.173, 0.002, 10.073], [-9.59, 0.003, 10.074], [-6.383, 1.778, 10.583], [-7.991, -0.88, 10.68], [-4.773, -0.88, 10.68], [-9.616, 1.833, 10.733], [-3.15, 1.832, 10.731], [-1.588, 4.581, 10.791], [-0.018, 1.821, 10.792], [-4.912, 2.806, 12.143], [-7.853, 2.808, 12.146], [-0.813, 4.236, 13.263], [-0.79, 1.475, 13.268], [-9.37, -1.254, 13.281], [-3.399, 4.271, 13.279], [-6.384, -1.205, 13.321], [-3.424, 1.415, 13.353], [-9.342, 1.414, 13.352], [-6.384, 1.365, 13.391], [-7.861, 2.869, 14.744], [-4.906, 2.869, 14.744], [-7.855, 0.069, 14.828], [-4.912, 0.069, 14.828], [-2.132, 0.096, 14.911], [-10.632, 0.099, 14.913], [-2.123, 2.847, 14.915], [-10.641, 2.844, 14.917], [-0.805, 4.23, 16.457], [-3.574, 4.222, 16.362], [-6.382, -1.308, 16.268], [-9.19, -1.301, 16.361], [-0.801, 1.469, 16.453], [-3.588, 1.476, 16.353], [-6.383, 1.482, 16.252], [-9.176, 1.476, 16.357], [-2.23, 0.092, 17.909], [-5.017, 0.088, 17.812], [-7.746, 0.085, 17.812], [-10.534, 0.084, 17.909], [-2.228, 2.841, 17.912], [-5.014, 2.845, 17.804], [-7.748, 2.848, 17.805], [-10.535, 2.848, 17.912], [-0.803, 4.228, 19.365], [-3.65, 4.228, 19.35], [-6.385, -1.296, 19.334], [-9.116, -1.295, 19.363], [-0.8, 1.466, 19.382], [-3.647, 1.466, 19.366], [-6.376, 1.468, 19.335], [-9.111, 1.466, 19.352], [-2.226, 0.066, 20.836], [-5.021, 0.074, 20.869], [-7.74, 0.094, 20.868], [-10.536, 0.103, 20.834], [-2.225, 2.864, 20.836], [-5.02, 2.856, 20.868], [-7.741, 2.836, 20.869], [-10.536, 2.827, 20.837]]}, "structure_relaxed_in_r2scan": {"lattice_angstrom": [[0.0, 5.523, 0.0], [-11.159, -2.761, 0.0], [-3.99, 1.419, 38.104]], "species": ["Zn", "Zn", "Zn", "Zn", "Zn", "Zn", "Zn", "Zn", "Ni", "Ni", "Ni", "Ni", "Ni", "Ni", "Ni", "Ni", "Zn", "Zn", "Zn", "Zn", "Zn", "Zn", "Zn", "Zn", "N", "N", "N", "N", "N", "N", "N", "Ga", "Ga", "Ga", "Ga", "Ga", "Ga", "Ga", "N", "N", "N", "N", "N", "N", "N", "Ga", "Ga", "Ga", "Ga", "Ga", "Ga", "Ga", "N", "N", "N", "N", "N", "N", "N", "Ga", "Ga", "Ga", "Ga", "Ga", "Ga", "Ga", "N", "N", "N", "N", "N", "N", "N", "Ga", "Ga", "Ga", "Ga", "Ga", "Ga", "Ga", "N", "N", "N", "N", "N", "N", "N", "Ga", "Ga", "Ga", "Ga", "Ga", "Ga", "Ga", "N", "N", "N", "N", "N", "N", "N", "Ga", "Ga", "Ga", "Ga", "Ga", "Ga", "Ga", "N", "N", "N", "N", "N", "N", "N", "Ga", "Ga", "Ga", "Ga", "Ga", "Ga", "Ga", "N", "N", "N", "N", "N", "N", "N", "Ga", "Ga", "Ga", "Ga", "Ga", "Ga", "Ga", "N", "N", "N", "N", "N", "N", "N", "Ga", "Ga", "Ga", "Ga", "Ga", "Ga", "Ga", "Ni", "Ni", "Zn", "Zn", "Zn", "Zn", "Zn", "Zn", "Zn", "Zn", "Ni", "Ni", "Ni", "Ni", "Ni", "Ni", "Ni", "Ni", "Zn", "Zn", "Zn", "Zn", "Zn", "Zn", "Zn", "Zn", "Ni", "Ni", "Ni", "Ni", "Ni", "Ni", "Ni", "Ni", "Zn", "Zn", "Zn", "Zn", "Zn", "Zn", "Zn", "Zn", "Ni", "Ni", "Ni", "Ni", "Ni", "Ni", "Ni", "Ni"], "cartesian_positions_angstrom": [[-7.972, 2.829, -15.78], [-10.785, 2.826, -15.722], [-5.158, 2.826, -15.724], [-2.391, 2.821, -15.633], [-2.395, 0.065, -15.632], [-10.77, 0.061, -15.676], [-5.177, 0.062, -15.677], [-7.974, 0.06, -15.714], [-9.359, 1.502, -14.227], [-6.584, 1.503, -14.224], [-9.362, -1.377, -14.212], [-6.587, -1.377, -14.217], [-0.971, 1.427, -14.148], [-0.975, 4.22, -14.154], [-3.814, 4.19, -14.152], [-3.813, 1.456, -14.153], [-7.972, 0.078, -12.744], [-10.578, 0.076, -12.639], [-5.368, 0.074, -12.638], [-7.972, 2.814, -12.636], [-2.575, 0.066, -12.597], [-2.211, 2.826, -12.599], [-10.85, 2.82, -12.606], [-5.095, 2.821, -12.607], [-9.59, 0.011, -10.775], [-6.353, 0.011, -10.775], [-1.63, 2.763, -10.678], [-3.154, 0.002, -10.676], [-7.971, 2.75, -10.672], [-11.14, 2.756, -10.657], [-4.802, 2.756, -10.657], [-7.971, -0.932, -10.095], [-9.558, 1.829, -10.053], [-6.385, 1.829, -10.054], [-0.024, 1.828, -10.055], [-4.76, -0.934, -10.055], [-1.574, 4.59, -10.033], [-3.209, 1.829, -10.033], [-7.971, -0.911, -8.132], [-4.782, -0.916, -8.099], [-0.001, 1.845, -8.099], [-9.562, 1.836, -8.094], [-6.381, 1.837, -8.095], [-1.589, 4.602, -8.078], [-3.193, 1.841, -8.078], [-7.971, 2.766, -7.476], [-9.563, 0.0, -7.467], [-11.154, 2.762, -7.462], [-6.379, 0.0, -7.468], [-4.788, 2.762, -7.462], [-1.596, 2.761, -7.456], [-3.187, -0.0, -7.456], [-9.563, -0.001, -5.511], [-6.379, -0.001, -5.511], [-7.971, 2.765, -5.515], [-3.189, -0.001, -5.502], [-4.785, 2.763, -5.506], [0.002, 0.002, -5.506], [-1.593, 2.759, -5.502], [0.002, 1.841, -4.872], [-7.971, -0.921, -4.872], [-9.563, 1.842, -4.876], [-4.784, -0.92, -4.872], [-6.379, 1.841, -4.876], [-1.593, 4.602, -4.873], [-3.19, 1.841, -4.873], [0.0, 1.841, -2.917], [-7.971, -0.92, -2.917], [-9.565, 1.841, -2.917], [-4.783, -0.92, -2.917], [-6.377, 1.841, -2.917], [-1.594, 4.602, -2.917], [-3.188, 1.841, -2.917], [-9.565, 0.0, -2.277], [-6.377, 0.0, -2.277], [-7.971, 2.761, -2.277], [-3.188, 0.0, -2.277], [-4.783, 2.761, -2.277], [0.0, 0.0, -2.277], [-1.594, 2.761, -2.277], [-9.565, 0.0, -0.32], [-6.377, 0.0, -0.32], [-7.971, 2.761, -0.32], [-3.188, 0.0, -0.32], [-4.783, 2.761, -0.32], [0.0, 0.0, -0.32], [-1.594, 2.761, -0.32], [0.0, 1.841, 0.32], [-7.971, -0.92, 0.32], [-9.565, 1.841, 0.32], [-4.783, -0.92, 0.32], [-6.377, 1.841, 0.32], [-1.594, 4.602, 0.32], [-3.188, 1.841, 0.32], [0.0, 1.841, 2.277], [-7.971, -0.92, 2.277], [-9.565, 1.841, 2.277], [-4.783, -0.92, 2.277], [-6.377, 1.841, 2.277], [-1.594, 4.602, 2.277], [-3.188, 1.841, 2.277], [-9.565, 0.0, 2.917], [-6.377, 0.0, 2.917], [-7.971, 2.761, 2.917], [-3.188, 0.0, 2.917], [-4.783, 2.761, 2.917], [0.0, 0.0, 2.917], [-1.594, 2.761, 2.917], [-9.57, -0.005, 4.873], [-6.377, -0.005, 4.877], [-7.974, 2.756, 4.875], [-3.185, -0.004, 4.873], [-4.78, 2.756, 4.875], [-0.002, -0.005, 4.873], [-1.594, 2.757, 4.873], [-0.004, 1.833, 5.51], [-7.979, -0.924, 5.496], [-9.573, 1.834, 5.503], [-4.775, -0.924, 5.497], [-6.377, 1.839, 5.493], [-1.592, 4.594, 5.51], [-3.182, 1.834, 5.504], [-0.007, 1.827, 7.464], [-1.589, 4.588, 7.464], [-4.77, -0.928, 7.459], [-7.985, -0.928, 7.458], [-3.183, 1.829, 7.463], [-9.573, 1.829, 7.462], [-6.377, 1.834, 7.458], [-4.772, 2.751, 8.06], [-7.983, 2.751, 8.058], [-6.378, -0.022, 8.05], [-3.168, -0.009, 8.106], [-9.587, -0.009, 8.105], [-1.591, 2.753, 8.12], [-0.005, -0.009, 8.119], [-6.378, -0.052, 10.005], [-7.986, 2.726, 10.023], [-4.769, 2.726, 10.025], [-0.005, -0.028, 10.065], [-1.591, 2.733, 10.066], [-3.16, -0.022, 10.066], [-9.595, -0.022, 10.066], [-6.378, 1.755, 10.594], [-7.994, -0.903, 10.68], [-4.761, -0.902, 10.677], [-9.605, 1.808, 10.738], [-3.149, 1.807, 10.746], [-1.576, 4.552, 10.818], [-0.02, 1.791, 10.816], [-4.921, 2.815, 12.137], [-7.842, 2.811, 12.136], [-0.853, 4.279, 13.28], [-0.753, 1.516, 13.276], [-9.333, -1.232, 13.27], [-3.431, 4.292, 13.277], [-6.384, -1.202, 13.321], [-3.406, 1.46, 13.349], [-9.36, 1.462, 13.351], [-6.382, 1.388, 13.392], [-7.869, 2.882, 14.76], [-4.898, 2.881, 14.76], [-7.864, 0.09, 14.815], [-4.903, 0.091, 14.816], [-2.131, 0.123, 14.903], [-10.634, 0.118, 14.9], [-2.123, 2.863, 14.933], [-10.641, 2.865, 14.933], [-0.804, 4.249, 16.472], [-3.569, 4.25, 16.37], [-6.383, -1.28, 16.256], [-9.193, -1.273, 16.37], [-0.801, 1.487, 16.471], [-3.591, 1.484, 16.368], [-6.386, 1.489, 16.246], [-9.177, 1.485, 16.37], [-2.231, 0.11, 17.946], [-5.029, 0.1, 17.832], [-7.737, 0.099, 17.834], [-10.535, 0.104, 17.946], [-2.234, 2.859, 17.941], [-5.025, 2.868, 17.805], [-7.742, 2.871, 17.81], [-10.531, 2.866, 17.943], [-0.805, 4.244, 19.403], [-3.669, 4.243, 19.383], [-6.386, -1.285, 19.376], [-9.1, -1.28, 19.396], [-0.802, 1.484, 19.416], [-3.668, 1.484, 19.393], [-6.377, 1.489, 19.368], [-9.095, 1.484, 19.383], [-2.236, 0.089, 20.881], [-5.028, 0.094, 20.934], [-7.734, 0.112, 20.932], [-10.529, 0.116, 20.879], [-2.236, 2.877, 20.877], [-5.024, 2.869, 20.934], [-7.742, 2.851, 20.935], [-10.534, 2.85, 20.879]]}}, {"contact_face": "(101)", "contact_strains_percent": [2.7, -4.6], "area_angstrom2": 44.0, "formula": "Ga45N45Ni25Zn28", "electron_barrier_eV": 1.43, "hole_barrier_eV": 1.72, "interface_energy_J_per_m2": 1.35, "rough_electron_barrier_at_the_opposite_face_eV": 1.81, "k_mesh": [6, 4, 1], "largest_force_eV_per_angstrom": 0.06, "relaxation_settled": true, "thickest_mixed_layer_angstrom": 0.0, "contact_atoms": 53, "contact_atoms_over_3.6_angstrom_from_the_semiconductors": 40, "structure_from_the_learned_potential": {"lattice_angstrom": [[0.0, 5.523, 0.0], [-7.971, -2.761, 0.0], [2.889, 2.814, 37.87]], "species": ["Zn", "Zn", "Zn", "Zn", "Ni", "Ni", "Ni", "Ni", "Zn", "Zn", "Ni", "Zn", "Zn", "N", "N", "N", "N", "N", "Ga", "Ga", "Ga", "Ga", "Ga", "N", "N", "N", "N", "N", "Ga", "Ga", "Ga", "Ga", "Ga", "N", "N", "N", "N", "N", "Ga", "Ga", "Ga", "Ga", "Ga", "N", "N", "N", "N", "N", "Ga", "Ga", "Ga", "Ga", "Ga", "N", "N", "N", "N", "N", "Ga", "Ga", "Ga", "Ga", "Ga", "N", "N", "N", "N", "N", "Ga", "Ga", "Ga", "Ga", "Ga", "N", "N", "N", "N", "N", "Ga", "Ga", "Ga", "Ga", "Ga", "N", "N", "N", "N", "N", "Ga", "Ga", "Ga", "Ga", "Ga", "N", "N", "N", "N", "N", "Ga", "Ga", "Ga", "Ga", "Ga", "Zn", "Zn", "Zn", "Zn", "Ni", "Ni", "Ni", "Ni", "Ni", "Ni", "Ni", "Ni", "Zn", "Zn", "Zn", "Zn", "Ni", "Zn", "Ni", "Zn", "Ni", "Zn", "Ni", "Zn", "Ni", "Zn", "Ni", "Zn", "Ni", "Zn", "Ni", "Zn", "Ni", "Zn", "Ni", "Zn", "Ni", "Zn", "Ni", "Zn"], "cartesian_positions_angstrom": [[0.006, 0.435, -14.571], [-3.924, 3.096, -14.481], [-4.032, 0.335, -14.484], [-7.966, 0.328, -14.517], [-2.027, 1.668, -14.565], [-5.92, -1.096, -14.567], [-1.94, 4.496, -14.522], [-6.01, 1.734, -14.522], [-1.728, 2.978, -12.574], [-6.244, 0.203, -12.575], [-7.95, 2.108, -12.536], [-5.518, 2.984, -12.516], [-2.448, 0.221, -12.519], [-7.968, 2.721, -10.718], [-3.147, 0.021, -10.694], [-4.816, 2.782, -10.693], [-1.606, 2.76, -10.654], [-6.356, -0.002, -10.654], [-7.967, -0.948, -10.106], [-3.219, 1.856, -10.072], [-4.743, -0.906, -10.072], [-1.583, 4.597, -10.008], [-6.38, 1.836, -10.009], [-7.969, -0.93, -8.127], [-4.769, -0.914, -8.108], [-3.197, 1.846, -8.109], [-6.376, 1.841, -8.07], [-1.59, 4.602, -8.07], [-6.376, -0.01, -7.473], [-1.59, 2.751, -7.473], [-4.778, 2.771, -7.459], [-3.189, 0.01, -7.459], [-7.969, -2.755, -7.451], [-6.378, -0.002, -5.514], [-3.19, 0.002, -5.505], [-4.779, 2.763, -5.505], [0.001, 0.001, -5.501], [-1.591, 2.759, -5.514], [0.002, 1.842, -4.868], [-4.783, -0.919, -4.87], [-6.374, 1.84, -4.872], [-1.594, 4.601, -4.872], [-3.185, 1.842, -4.87], [0.0, 1.841, -2.917], [-4.783, -0.92, -2.917], [-6.377, 1.841, -2.917], [-1.594, 4.602, -2.917], [-3.188, 1.841, -2.917], [-6.377, 0.0, -2.277], [-3.188, 0.0, -2.277], [-4.783, 2.761, -2.277], [0.0, 0.0, -2.277], [-1.594, 2.761, -2.277], [-6.377, 0.0, -0.32], [-3.188, 0.0, -0.32], [-4.783, 2.761, -0.32], [0.0, 0.0, -0.32], [-1.594, 2.761, -0.32], [0.0, 1.841, 0.32], [-4.783, -0.92, 0.32], [-6.377, 1.841, 0.32], [-1.594, 4.602, 0.32], [-3.188, 1.841, 0.32], [0.0, 1.841, 2.277], [-4.783, -0.92, 2.277], [-6.377, 1.841, 2.277], [-1.594, 4.602, 2.277], [-3.188, 1.841, 2.277], [-6.377, 0.0, 2.917], [-3.188, 0.0, 2.917], [-4.783, 2.761, 2.917], [0.0, 0.0, 2.917], [-1.594, 2.761, 2.917], [-6.377, -0.0, 4.873], [-3.191, -0.001, 4.872], [-4.785, 2.761, 4.874], [0.0, -0.001, 4.871], [-1.595, 2.761, 4.875], [0.001, 1.839, 5.505], [-4.784, -0.921, 5.508], [-6.378, 1.841, 5.508], [-1.595, 4.606, 5.503], [-3.191, 1.838, 5.504], [-1.596, 4.61, 7.459], [-6.378, 1.84, 7.466], [-4.785, -0.921, 7.466], [-0.002, 1.835, 7.462], [-3.191, 1.835, 7.461], [-1.596, 2.769, 8.066], [-6.382, -0.001, 8.092], [-4.782, 2.761, 8.091], [-3.193, -0.005, 8.104], [-7.971, 2.756, 8.104], [-1.598, 2.784, 10.012], [-6.407, -0.006, 10.049], [-4.762, 2.756, 10.048], [-3.208, -0.015, 10.072], [-7.959, 2.746, 10.072], [-0.045, 1.836, 10.681], [-3.152, 1.836, 10.676], [-4.83, -0.93, 10.754], [-6.339, 1.832, 10.75], [-1.598, 4.604, 10.79], [-7.576, -2.382, 13.002], [-3.593, 0.374, 12.996], [-3.587, 3.174, 13.036], [-7.582, 0.407, 13.038], [-1.603, 1.766, 13.03], [-5.569, -0.99, 13.139], [-5.604, 1.771, 13.142], [-1.598, 4.533, 13.214], [-7.52, -0.996, 15.112], [-3.568, 1.763, 15.1], [-7.553, 1.776, 15.13], [-3.53, -0.983, 15.131], [-1.552, 0.428, 15.155], [-5.543, 0.387, 15.153], [-5.533, 3.155, 15.154], [-1.553, 3.114, 15.158], [-5.45, 1.768, 17.181], [-3.447, 0.396, 17.177], [-1.46, 4.531, 17.189], [-7.436, 0.387, 17.177], [-5.441, -0.99, 17.19], [-3.449, 3.144, 17.166], [-1.456, 1.769, 17.216], [-7.436, -2.37, 17.179], [-7.286, 1.772, 19.235], [-5.291, 0.394, 19.223], [-3.3, -1.0, 19.221], [-1.303, 3.154, 19.252], [-7.283, -0.996, 19.229], [-5.294, 3.149, 19.218], [-3.296, 1.776, 19.229], [-1.309, 0.384, 19.251], [-1.174, 4.529, 21.307], [-7.154, 0.378, 21.27], [-5.156, -0.994, 21.246], [-3.164, 3.15, 21.292], [-1.164, 1.763, 21.3], [-7.153, -2.37, 21.293], [-5.157, 1.786, 21.253], [-3.17, 0.38, 21.263]]}, "structure_relaxed_in_r2scan": {"lattice_angstrom": [[0.0, 5.523, 0.0], [-7.971, -2.761, 0.0], [2.962, 2.827, 37.883]], "species": ["Zn", "Zn", "Zn", "Zn", "Ni", "Ni", "Ni", "Ni", "Zn", "Zn", "Ni", "Zn", "Zn", "N", "N", "N", "N", "N", "Ga", "Ga", "Ga", "Ga", "Ga", "N", "N", "N", "N", "N", "Ga", "Ga", "Ga", "Ga", "Ga", "N", "N", "N", "N", "N", "Ga", "Ga", "Ga", "Ga", "Ga", "N", "N", "N", "N", "N", "Ga", "Ga", "Ga", "Ga", "Ga", "N", "N", "N", "N", "N", "Ga", "Ga", "Ga", "Ga", "Ga", "N", "N", "N", "N", "N", "Ga", "Ga", "Ga", "Ga", "Ga", "N", "N", "N", "N", "N", "Ga", "Ga", "Ga", "Ga", "Ga", "N", "N", "N", "N", "N", "Ga", "Ga", "Ga", "Ga", "Ga", "N", "N", "N", "N", "N", "Ga", "Ga", "Ga", "Ga", "Ga", "Zn", "Zn", "Zn", "Zn", "Ni", "Ni", "Ni", "Ni", "Ni", "Ni", "Ni", "Ni", "Zn", "Zn", "Zn", "Zn", "Ni", "Zn", "Ni", "Zn", "Ni", "Zn", "Ni", "Zn", "Ni", "Zn", "Ni", "Zn", "Ni", "Zn", "Ni", "Zn", "Ni", "Zn", "Ni", "Zn", "Ni", "Zn", "Ni", "Zn"], "cartesian_positions_angstrom": [[0.012, 0.416, -14.598], [-3.933, 3.095, -14.5], [-4.018, 0.331, -14.507], [-7.964, 0.332, -14.515], [-2.013, 1.675, -14.547], [-5.926, -1.085, -14.544], [-1.946, 4.492, -14.514], [-5.99, 1.729, -14.52], [-1.715, 3.004, -12.56], [-6.252, 0.239, -12.561], [-7.969, 2.125, -12.555], [-5.536, 2.997, -12.504], [-2.436, 0.229, -12.507], [-7.966, 2.718, -10.713], [-3.145, 0.019, -10.694], [-4.818, 2.78, -10.693], [-1.608, 2.755, -10.65], [-6.354, -0.006, -10.65], [-7.967, -0.953, -10.107], [-3.222, 1.853, -10.071], [-4.742, -0.909, -10.071], [-1.579, 4.598, -10.009], [-6.384, 1.836, -10.008], [-7.969, -0.931, -8.124], [-4.769, -0.917, -8.104], [-3.197, 1.845, -8.104], [-6.376, 1.84, -8.066], [-1.59, 4.601, -8.067], [-6.376, -0.012, -7.473], [-1.59, 2.749, -7.473], [-4.778, 2.768, -7.457], [-3.188, 0.007, -7.458], [-7.968, -2.757, -7.449], [-6.377, -0.004, -5.511], [-3.188, 0.002, -5.502], [-4.78, 2.763, -5.502], [0.002, 0.001, -5.498], [-1.591, 2.757, -5.511], [0.001, 1.841, -4.87], [-4.783, -0.919, -4.871], [-6.375, 1.838, -4.874], [-1.594, 4.599, -4.874], [-3.186, 1.842, -4.871], [0.0, 1.841, -2.917], [-4.783, -0.92, -2.917], [-6.377, 1.841, -2.917], [-1.594, 4.602, -2.917], [-3.188, 1.841, -2.917], [-6.377, 0.0, -2.277], [-3.188, 0.0, -2.277], [-4.783, 2.761, -2.277], [0.0, 0.0, -2.277], [-1.594, 2.761, -2.277], [-6.377, 0.0, -0.32], [-3.188, 0.0, -0.32], [-4.783, 2.761, -0.32], [0.0, 0.0, -0.32], [-1.594, 2.761, -0.32], [0.0, 1.841, 0.32], [-4.783, -0.92, 0.32], [-6.377, 1.841, 0.32], [-1.594, 4.602, 0.32], [-3.188, 1.841, 0.32], [0.0, 1.841, 2.277], [-4.783, -0.92, 2.277], [-6.377, 1.841, 2.277], [-1.594, 4.602, 2.277], [-3.188, 1.841, 2.277], [-6.377, 0.0, 2.917], [-3.188, 0.0, 2.917], [-4.783, 2.761, 2.917], [0.0, 0.0, 2.917], [-1.594, 2.761, 2.917], [-6.378, -0.002, 4.872], [-3.191, -0.004, 4.87], [-4.784, 2.759, 4.872], [0.0, -0.004, 4.869], [-1.595, 2.76, 4.873], [0.0, 1.835, 5.505], [-4.784, -0.923, 5.509], [-6.378, 1.838, 5.509], [-1.595, 4.604, 5.505], [-3.191, 1.835, 5.505], [-1.596, 4.608, 7.459], [-6.376, 1.836, 7.464], [-4.787, -0.925, 7.464], [0.0, 1.829, 7.457], [-3.192, 1.83, 7.457], [-1.596, 2.762, 8.064], [-6.384, -0.004, 8.099], [-4.78, 2.756, 8.1], [-3.195, -0.01, 8.11], [-7.968, 2.75, 8.11], [-1.595, 2.78, 10.003], [-6.409, -0.004, 10.054], [-4.756, 2.757, 10.055], [-3.207, -0.015, 10.074], [-7.958, 2.744, 10.075], [-0.048, 1.834, 10.68], [-3.144, 1.838, 10.688], [-4.831, -0.927, 10.765], [-6.335, 1.834, 10.775], [-1.597, 4.597, 10.789], [-7.615, -2.383, 13.012], [-3.634, 0.382, 13.006], [-3.629, 3.165, 13.032], [-7.62, 0.408, 13.043], [-1.642, 1.775, 12.997], [-5.611, -0.986, 13.128], [-5.646, 1.77, 13.144], [-1.642, 4.536, 13.192], [-7.563, -0.993, 15.12], [-3.607, 1.768, 15.107], [-7.589, 1.775, 15.152], [-3.572, -0.986, 15.142], [-1.592, 0.424, 15.132], [-5.58, 0.386, 15.151], [-5.574, 3.159, 15.147], [-1.592, 3.122, 15.138], [-5.473, 1.773, 17.167], [-3.471, 0.394, 17.192], [-1.487, 4.533, 17.163], [-7.456, 0.391, 17.2], [-5.469, -0.991, 17.177], [-3.469, 3.15, 17.188], [-1.482, 1.771, 17.175], [-7.459, -2.368, 17.202], [-7.258, 1.779, 19.267], [-5.267, 0.398, 19.219], [-3.271, -0.99, 19.258], [-1.279, 3.157, 19.227], [-7.255, -0.988, 19.261], [-5.269, 3.156, 19.214], [-3.268, 1.781, 19.25], [-1.284, 0.391, 19.228], [-1.115, 4.537, 21.29], [-7.089, 0.392, 21.292], [-5.09, -0.991, 21.258], [-3.099, 3.154, 21.312], [-1.097, 1.773, 21.285], [-7.094, -2.363, 21.315], [-5.094, 1.8, 21.262], [-3.107, 0.397, 21.286]]}}, {"contact_face": "(001)", "contact_strains_percent": [6.5, -2.0], "area_angstrom2": 52.8, "formula": "Ga54N54Ni29Zn35", "electron_barrier_eV": 1.01, "hole_barrier_eV": 2.15, "interface_energy_J_per_m2": 1.39, "rough_electron_barrier_at_the_opposite_face_eV": 1.48, "k_mesh": [4, 4, 1], "largest_force_eV_per_angstrom": 0.089, "relaxation_settled": true, "thickest_mixed_layer_angstrom": 0.0, "contact_atoms": 64, "contact_atoms_over_3.6_angstrom_from_the_semiconductors": 49, "structure_from_the_learned_potential": {"lattice_angstrom": [[-6.377, 0.0, 0.0], [1.594, -8.284, 0.0], [-0.288, 3.171, 38.372]], "species": ["Zn", "Zn", "Zn", "Zn", "Zn", "Zn", "Zn", "Ni", "Ni", "Ni", "Ni", "Ni", "Ni", "Ni", "Zn", "Zn", "Zn", "Zn", "Zn", "Zn", "Zn", "N", "N", "N", "N", "N", "N", "Ga", "Ga", "Ga", "Ga", "Ga", "Ga", "N", "N", "N", "N", "N", "N", "Ga", "Ga", "Ga", "Ga", "Ga", "Ga", "N", "N", "N", "N", "N", "N", "Ga", "Ga", "Ga", "Ga", "Ga", "Ga", "N", "N", "N", "N", "N", "N", "Ga", "Ga", "Ga", "Ga", "Ga", "Ga", "N", "N", "N", "N", "N", "N", "Ga", "Ga", "Ga", "Ga", "Ga", "Ga", "N", "N", "N", "N", "N", "N", "Ga", "Ga", "Ga", "Ga", "Ga", "Ga", "N", "N", "N", "N", "N", "N", "Ga", "Ga", "Ga", "Ga", "Ga", "Ga", "N", "N", "N", "N", "N", "N", "Ga", "Ga", "Ga", "Ga", "Ga", "Ga", "N", "N", "N", "N", "N", "N", "Ga", "Ga", "Ga", "Ga", "Ga", "Ga", "Ni", "Zn", "Zn", "Zn", "Zn", "Zn", "Zn", "Zn", "Ni", "Ni", "Ni", "Ni", "Ni", "Ni", "Ni", "Zn", "Zn", "Zn", "Zn", "Zn", "Zn", "Zn", "Ni", "Ni", "Ni", "Ni", "Ni", "Ni", "Ni", "Zn", "Zn", "Zn", "Zn", "Zn", "Zn", "Zn", "Ni", "Ni", "Ni", "Ni", "Ni", "Ni", "Ni"], "cartesian_positions_angstrom": [[1.425, -8.132, -15.825], [0.068, -5.742, -15.821], [-5.179, -2.228, -15.8], [-1.296, -3.37, -15.796], [-3.802, -4.579, -15.758], [-2.67, -1.014, -15.76], [-2.439, -6.936, -15.742], [-4.441, -6.393, -14.234], [-0.439, -7.487, -14.23], [-4.668, -0.485, -14.229], [-1.803, -5.115, -14.222], [0.623, -3.998, -14.226], [-0.716, -1.592, -14.227], [-3.234, -2.799, -14.207], [-2.453, -6.948, -12.736], [-3.725, -4.713, -12.655], [-2.769, -0.895, -12.653], [-5.093, -2.356, -12.611], [-1.377, -3.238, -12.613], [0.044, -5.69, -12.609], [1.463, -8.178, -12.607], [-3.185, -0.015, -10.767], [-3.199, -5.516, -10.767], [-1.575, -2.775, -10.673], [-4.787, -2.746, -10.672], [0.018, -5.522, -10.646], [-4.776, -8.272, -10.643], [-1.581, -6.438, -10.076], [-3.177, -3.666, -10.052], [-4.769, -0.904, -10.046], [-4.764, -6.434, -10.042], [-1.574, -0.923, -10.046], [0.02, -3.683, -10.026], [-1.6, -6.446, -8.119], [-3.188, -3.684, -8.1], [-1.596, -0.92, -8.095], [-4.776, -0.916, -8.092], [-4.775, -6.439, -8.089], [0.004, -3.682, -8.077], [0.0, -5.526, -7.465], [-4.78, -8.281, -7.463], [-1.593, -8.281, -7.459], [-1.593, -2.762, -7.459], [-3.186, -5.521, -7.459], [-4.779, -2.758, -7.458], [-3.185, -5.522, -5.507], [-4.78, -2.761, -5.506], [-0.001, -5.524, -5.511], [-1.594, -2.76, -5.507], [-3.187, 0.002, -5.508], [0.001, -0.001, -5.509], [-4.782, -6.443, -4.872], [0.001, -3.682, -4.872], [-1.592, -6.442, -4.868], [-3.186, -3.681, -4.868], [-4.781, -0.92, -4.87], [-1.592, -0.919, -4.87], [-4.783, -6.443, -2.917], [0.0, -3.682, -2.917], [-1.594, -6.443, -2.917], [-3.188, -3.682, -2.917], [-4.783, -0.92, -2.917], [-1.594, -0.92, -2.917], [-3.188, -5.522, -2.277], [-4.783, -2.761, -2.277], [0.0, -5.522, -2.277], [-1.594, -2.761, -2.277], [-3.188, 0.0, -2.277], [0.0, 0.0, -2.277], [-3.188, -5.522, -0.32], [-4.783, -2.761, -0.32], [0.0, -5.522, -0.32], [-1.594, -2.761, -0.32], [-3.188, 0.0, -0.32], [0.0, 0.0, -0.32], [-4.783, -6.443, 0.32], [0.0, -3.682, 0.32], [-1.594, -6.443, 0.32], [-3.188, -3.682, 0.32], [-4.783, -0.92, 0.32], [-1.594, -0.92, 0.32], [-4.783, -6.443, 2.277], [0.0, -3.682, 2.277], [-1.594, -6.443, 2.277], [-3.188, -3.682, 2.277], [-4.783, -0.92, 2.277], [-1.594, -0.92, 2.277], [-3.188, -5.522, 2.917], [-4.783, -2.761, 2.917], [0.0, -5.522, 2.917], [-1.594, -2.761, 2.917], [-3.188, 0.0, 2.917], [0.0, 0.0, 2.917], [-3.19, -5.523, 4.88], [-4.784, -2.763, 4.876], [-0.001, -5.524, 4.878], [-1.595, -2.763, 4.875], [-3.188, -0.0, 4.875], [-0.001, -0.0, 4.876], [-4.785, -6.445, 5.503], [-0.001, -3.681, 5.503], [-1.595, -6.445, 5.502], [-3.189, -3.68, 5.504], [-4.782, -0.921, 5.501], [-1.595, -0.922, 5.502], [-4.782, -0.922, 7.46], [-1.595, -0.923, 7.461], [-0.003, -3.681, 7.465], [-1.596, -6.446, 7.471], [-3.19, -3.68, 7.472], [-4.789, -6.446, 7.475], [-3.192, -5.522, 8.067], [-0.007, -5.515, 8.089], [-6.376, -0.012, 8.088], [-4.789, -2.757, 8.094], [-3.188, -0.009, 8.096], [-1.592, -2.758, 8.099], [-4.794, -2.75, 10.046], [-3.18, -0.013, 10.051], [-6.373, -0.02, 10.048], [-0.01, -5.516, 10.061], [-1.587, -2.756, 10.063], [-3.192, -5.519, 10.054], [-4.83, -6.48, 10.649], [-3.198, -3.618, 10.675], [-1.563, -6.482, 10.69], [-4.774, -0.915, 10.76], [-1.584, -0.925, 10.761], [0.009, -3.67, 10.78], [-3.252, -5.535, 12.113], [-5.313, -4.854, 13.204], [-0.196, -2.531, 13.205], [-3.9, -7.505, 13.244], [-4.101, -1.388, 13.251], [-1.618, -0.27, 13.25], [-1.29, -6.185, 13.31], [-2.689, -3.607, 13.323], [-3.337, -5.557, 14.694], [0.58, -6.737, 14.793], [-0.772, -4.329, 14.826], [-4.686, -3.147, 14.876], [-1.929, -7.936, 14.884], [-6.054, -0.841, 14.908], [-2.162, -1.959, 14.914], [-1.368, -6.113, 16.364], [-2.739, -3.807, 16.364], [-5.232, -4.967, 16.379], [-3.871, -7.288, 16.378], [-1.586, -0.178, 16.427], [-0.232, -2.601, 16.441], [-4.105, -1.4, 16.434], [-1.938, -7.886, 17.94], [0.572, -6.707, 17.971], [-3.299, -5.542, 17.942], [-2.168, -2.007, 17.93], [-6.031, -0.792, 17.951], [-0.798, -4.379, 17.96], [-4.66, -3.196, 17.948], [-3.863, -7.305, 19.497], [-1.372, -6.138, 19.503], [-5.23, -4.942, 19.509], [-4.091, -1.396, 19.478], [-1.601, -0.228, 19.482], [-2.729, -3.769, 19.491], [-0.226, -2.588, 19.484], [-1.931, -7.916, 21.048], [0.564, -6.733, 21.02], [-3.287, -5.536, 21.057], [-2.17, -1.998, 21.044], [-6.024, -0.811, 21.014], [-0.809, -4.361, 21.039], [-4.647, -3.163, 21.039]]}, "structure_relaxed_in_r2scan": {"lattice_angstrom": [[-6.377, 0.0, 0.0], [1.594, -8.284, 0.0], [-0.297, 3.157, 38.43]], "species": ["Zn", "Zn", "Zn", "Zn", "Zn", "Zn", "Zn", "Ni", "Ni", "Ni", "Ni", "Ni", "Ni", "Ni", "Zn", "Zn", "Zn", "Zn", "Zn", "Zn", "Zn", "N", "N", "N", "N", "N", "N", "Ga", "Ga", "Ga", "Ga", "Ga", "Ga", "N", "N", "N", "N", "N", "N", "Ga", "Ga", "Ga", "Ga", "Ga", "Ga", "N", "N", "N", "N", "N", "N", "Ga", "Ga", "Ga", "Ga", "Ga", "Ga", "N", "N", "N", "N", "N", "N", "Ga", "Ga", "Ga", "Ga", "Ga", "Ga", "N", "N", "N", "N", "N", "N", "Ga", "Ga", "Ga", "Ga", "Ga", "Ga", "N", "N", "N", "N", "N", "N", "Ga", "Ga", "Ga", "Ga", "Ga", "Ga", "N", "N", "N", "N", "N", "N", "Ga", "Ga", "Ga", "Ga", "Ga", "Ga", "N", "N", "N", "N", "N", "N", "Ga", "Ga", "Ga", "Ga", "Ga", "Ga", "N", "N", "N", "N", "N", "N", "Ga", "Ga", "Ga", "Ga", "Ga", "Ga", "Ni", "Zn", "Zn", "Zn", "Zn", "Zn", "Zn", "Zn", "Ni", "Ni", "Ni", "Ni", "Ni", "Ni", "Ni", "Zn", "Zn", "Zn", "Zn", "Zn", "Zn", "Zn", "Ni", "Ni", "Ni", "Ni", "Ni", "Ni", "Ni", "Zn", "Zn", "Zn", "Zn", "Zn", "Zn", "Zn", "Ni", "Ni", "Ni", "Ni", "Ni", "Ni", "Ni"], "cartesian_positions_angstrom": [[1.423, -8.131, -15.819], [0.066, -5.738, -15.815], [-5.184, -2.228, -15.794], [-1.302, -3.375, -15.789], [-3.804, -4.574, -15.753], [-2.672, -1.02, -15.751], [-2.444, -6.932, -15.74], [-4.435, -6.389, -14.232], [-0.454, -7.49, -14.225], [-4.664, -0.485, -14.222], [-1.818, -5.118, -14.214], [0.62, -3.987, -14.217], [-0.72, -1.59, -14.216], [-3.239, -2.798, -14.192], [-2.46, -6.951, -12.742], [-3.727, -4.721, -12.644], [-2.777, -0.888, -12.641], [-5.088, -2.352, -12.607], [-1.386, -3.235, -12.612], [0.044, -5.69, -12.623], [1.466, -8.169, -12.616], [-3.186, -0.022, -10.767], [-3.209, -5.508, -10.766], [-1.577, -2.781, -10.678], [-4.796, -2.74, -10.672], [0.01, -5.524, -10.664], [-4.782, -8.271, -10.657], [-1.586, -6.436, -10.088], [-3.184, -3.66, -10.054], [-4.778, -0.902, -10.049], [-4.775, -6.435, -10.05], [-1.573, -0.926, -10.05], [0.016, -3.687, -10.032], [-1.603, -6.447, -8.126], [-3.191, -3.683, -8.1], [-1.597, -0.923, -8.097], [-4.78, -0.916, -8.092], [-4.779, -6.44, -8.092], [0.002, -3.685, -8.08], [-0.004, -5.528, -7.468], [-4.782, -8.282, -7.464], [-1.595, -8.282, -7.464], [-1.595, -2.764, -7.461], [-3.188, -5.523, -7.464], [-4.782, -2.759, -7.46], [-3.187, -5.521, -5.509], [-4.782, -2.76, -5.505], [-0.003, -5.524, -5.511], [-1.595, -2.76, -5.507], [-3.188, 0.003, -5.509], [-0.001, 0.001, -5.508], [-4.783, -6.442, -4.874], [-0.0, -3.682, -4.874], [-1.595, -6.442, -4.87], [-3.188, -3.68, -4.871], [-4.782, -0.918, -4.872], [-1.594, -0.919, -4.872], [-4.783, -6.443, -2.917], [0.0, -3.682, -2.917], [-1.594, -6.443, -2.917], [-3.188, -3.682, -2.917], [-4.783, -0.92, -2.917], [-1.594, -0.92, -2.917], [-3.188, -5.522, -2.277], [-4.783, -2.761, -2.277], [0.0, -5.522, -2.277], [-1.594, -2.761, -2.277], [-3.188, 0.0, -2.277], [0.0, 0.0, -2.277], [-3.188, -5.522, -0.32], [-4.783, -2.761, -0.32], [0.0, -5.522, -0.32], [-1.594, -2.761, -0.32], [-3.188, 0.0, -0.32], [0.0, 0.0, -0.32], [-4.783, -6.443, 0.32], [0.0, -3.682, 0.32], [-1.594, -6.443, 0.32], [-3.188, -3.682, 0.32], [-4.783, -0.92, 0.32], [-1.594, -0.92, 0.32], [-4.783, -6.443, 2.277], [0.0, -3.682, 2.277], [-1.594, -6.443, 2.277], [-3.188, -3.682, 2.277], [-4.783, -0.92, 2.277], [-1.594, -0.92, 2.277], [-3.188, -5.522, 2.917], [-4.783, -2.761, 2.917], [0.0, -5.522, 2.917], [-1.594, -2.761, 2.917], [-3.188, 0.0, 2.917], [0.0, 0.0, 2.917], [-3.187, -5.519, 4.876], [-4.779, -2.758, 4.872], [0.002, -5.518, 4.875], [-1.591, -2.758, 4.871], [-3.184, 0.006, 4.871], [0.004, 0.006, 4.872], [-4.781, -6.439, 5.506], [0.004, -3.676, 5.504], [-1.591, -6.439, 5.504], [-3.184, -3.676, 5.504], [-4.777, -0.916, 5.5], [-1.59, -0.916, 5.501], [-4.77, -0.914, 7.451], [-1.585, -0.913, 7.453], [0.008, -3.671, 7.459], [-1.589, -6.436, 7.467], [-3.178, -3.674, 7.465], [-4.779, -6.438, 7.472], [-3.182, -5.512, 8.072], [0.002, -5.504, 8.092], [-6.364, -0.008, 8.092], [-4.775, -2.748, 8.095], [-3.177, -0.0, 8.098], [-1.58, -2.747, 8.1], [-4.761, -2.732, 10.039], [-3.152, 0.007, 10.045], [-6.342, -0.008, 10.043], [0.014, -5.491, 10.059], [-1.557, -2.732, 10.052], [-3.164, -5.498, 10.049], [-4.801, -6.466, 10.643], [-3.16, -3.598, 10.694], [-1.541, -6.459, 10.696], [-4.738, -0.9, 10.778], [-1.554, -0.904, 10.776], [0.041, -3.64, 10.78], [-3.251, -5.525, 12.11], [-5.316, -4.878, 13.194], [-0.22, -2.588, 13.185], [-3.937, -7.478, 13.233], [-4.163, -1.373, 13.246], [-1.628, -0.336, 13.245], [-1.319, -6.234, 13.304], [-2.75, -3.599, 13.322], [-3.349, -5.564, 14.713], [0.554, -6.767, 14.78], [-0.791, -4.339, 14.807], [-4.704, -3.147, 14.876], [-1.934, -7.969, 14.892], [-6.069, -0.859, 14.888], [-2.186, -1.973, 14.919], [-1.374, -6.125, 16.37], [-2.75, -3.817, 16.379], [-5.262, -4.982, 16.372], [-3.89, -7.317, 16.378], [-1.596, -0.194, 16.453], [-0.253, -2.612, 16.451], [-4.123, -1.422, 16.463], [-1.96, -7.888, 17.955], [0.572, -6.714, 17.988], [-3.323, -5.556, 17.934], [-2.182, -2.023, 17.964], [-6.042, -0.808, 17.99], [-0.811, -4.392, 17.982], [-4.684, -3.225, 17.97], [-3.871, -7.301, 19.535], [-1.388, -6.149, 19.538], [-5.242, -4.96, 19.558], [-4.102, -1.408, 19.511], [-1.619, -0.232, 19.516], [-2.749, -3.799, 19.525], [-0.238, -2.612, 19.53], [-1.946, -7.926, 21.115], [0.551, -6.75, 21.091], [-3.296, -5.549, 21.139], [-2.183, -2.011, 21.097], [-6.037, -0.818, 21.066], [-0.828, -4.378, 21.112], [-4.658, -3.174, 21.108]]}}], "notes_on_the_results": {"notes": ["the search could add or remove atoms at the chemical potentials given, as if from a reservoir, and the interface energy includes what that gained; had the two crystals been their only source, with pure elements left over, the same cells would give 1.60 J/m², or less if those elements reacted in turn"]}, "run_times": ["structure search with the learned potential PET-MAD, 5 runs (117 to 200 atoms): 577 to 1,061 s each on 16 vCPUs (AMD EPYC).", "r²SCAN relaxation in our DFT code, 4 runs (134 to 200 atoms): 187 to 583 s each on 16 vCPUs (AMD EPYC).", "r²SCAN single point in our DFT code (134 atoms): 1,121 s on 16 vCPUs (AMD EPYC).", "r²SCAN single point in our DFT code, 3 runs (143 to 200 atoms): 261 to 347 s each on 16 vCPUs (AMD EPYC, Intel Xeon)."]}